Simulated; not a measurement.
{"formula": "Ti6IrTe2", "space_group": "P-62m", "property": "Mössbauer parameters", "of": {"nucleus": "193Ir"}, "method": {"name": "r²SCAN", "program": "dft", "known_error": "These runs use's own PAW data, which differ from the ground state's."}, "notes": ["Spin–orbit coupling is left out, which can move the gradients at and beside Ir and Te. In our tests it moved some heavy elements' by next to nothing, and Bi's in Bi₂Se₃ by over half."], "structure": {"cell": {"a": 7.286, "c": 3.509}, "sites": [["Ti", "3f", 0.4036, 0, 0], ["Ti", "3g", 0.751, 0, 0.5], ["Ir", "1a", 0, 0, 0], ["Te", "2d", "1/3", "2/3", 0.5]], "relaxed_in": "r²SCAN", "starting_structure": "a calculated one from the Open Quantum Materials Database"}, "values": {"sites": {"Ir": {"isomer_shift_mm_per_s": 2.84, "quadrupole_splitting_mm_per_s": 5.6, "Vzz_1e21_V_per_m2": 36.3, "asymmetry": 0, "Vzz_axis": "along c"}}}, "ground_state": {"method": "r²SCAN", "program": "dft", "energy_above_hull_meV_per_atom": 73, "magnetic_order": "none", "kind_of_order_is_decided_in_this_method": false}, "notes_on_the_results": {"notes": ["The parameters are for atoms at rest. Velocities are for the γ ray of 73 keV. The splitting has the sign of eQVzz, for the ground level's tabulated quadrupole moment Q of +751 mb (Stone, IAEA, INDC(NDS)-0833, 2021).", "By Löwdin's projections in the DFT code, Ir's d orbitals hold 7.93 electrons, and dxy + dx²−y² − (dxz + dyz)/2 − dz² is +0.03, with z along the axis of Vzz. These counts move charge from anions to cations, so they compare only between sites with like neighbours, and to about 0.03 electron. A positive imbalance makes Vzz more positive, but uneven p orbitals, which aren't counted, often outweigh it.", "The isomer shift is against Ir metal, from the density at the nucleus by a straight line that is fitted to the measured shifts of 7 sites. So few sites make the known error itself unsure, and five of them are complex ions, which we calculated in salts of our own choice."]}, "run_times": {"this_property": ["r²SCAN single point with electric field gradients (9 atoms, 2,783 k-points): 2.3 min on 4 vCPUs (Intel Xeon).", "r²SCAN single point with electric field gradients on a coarser k-mesh as a check (9 atoms, 1,458 k-points): 3.4 min on 4 vCPUs (Intel Xeon).", "r²SCAN single point (9 atoms, 686 k-points): 27 s on 4 vCPUs (AMD EPYC).", "Together these used 25 vCPU-minutes."]}}